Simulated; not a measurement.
{"formula": "ZnAs", "space_group": "Pbca", "property": "formation and cohesive energy", "units": {"formation energy": "eV per atom", "cohesive energy": "eV per atom"}, "notes": ["The measured volume is a single paper's, mostly at room temperature, and other papers' can differ from it by 1 or 2%.", "These energies are for 0 K, without zero-point motion, and without spin–orbit coupling unless their method names it.", "The starting structure is a measured one from the Crystallography Open Database, with 16 atoms in the primitive cell.", "A method without structure_from relaxed the crystal itself. Its time sums all of its runs on this crystal, with any search of magnetic orders. A method with structure_from starts from that ground state, whose runs its time leaves out, and so does one with relaxed_again_from, which then relaxes the crystal by its own method. Runs on elements and free atoms, which many crystals share, are mostly left out too. Machines differ, so like runs' times can differ severalfold. K-points are counted before symmetry."], "calculated": {"the local density approximation": [{"method": "LDA", "program": "our DFT code", "notes": ["Its PAW files were made for PBE, and in tests two programs' LDA formation energies typically differed by 0.01 eV per atom, and by 0.02 in oxides."], "values": {"formation energy": -0.105}, "volume_above_measured_percent": -5.6, "vCPU_hours": 0.16, "longest_run": "Our DFT code, LDA relaxation (16 atoms, 72 k-points, 6 steps): 19 s on 4 vCPUs (AMD EPYC)"}], "GGAs": [{"method": "AM05", "program": "VASP 6.6.1", "values": {"formation energy": -0.101}, "volume_above_measured_percent": -2.1}, {"method": "BLYP", "program": "our DFT code", "values": {"formation energy": -0.128}, "volume_above_measured_percent": 11.5, "vCPU_hours": 0.16, "longest_run": "Our DFT code, BLYP relaxation (16 atoms, 72 k-points, 8 steps): 29 s on 4 vCPUs (AMD EPYC)"}, {"method": "PBE", "program": "VASP 6.6.1", "values": {"formation energy": -0.132}, "volume_above_measured_percent": 3.3}, {"method": "PBE", "program": "our DFT code", "values": {"formation energy": -0.131}, "volume_above_measured_percent": 3.1, "vCPU_hours": 0.19, "longest_run": "Our DFT code, PBE relaxation (16 atoms, 72 k-points, 7 steps): 21 s on 4 vCPUs (AMD EPYC)"}, {"method": "PBEsol", "program": "our DFT code", "values": {"formation energy": -0.106}, "volume_above_measured_percent": -2.5, "vCPU_hours": 0.15, "longest_run": "Our DFT code, PBEsol relaxation (16 atoms, 72 k-points, 7 steps): 34 s on 4 vCPUs (AMD EPYC)"}, {"method": "PBEsol", "program": "VASP 6.6.1", "values": {"formation energy": -0.107}, "volume_above_measured_percent": -2.4}, {"method": "revPBE", "program": "our DFT code", "values": {"formation energy": -0.108}, "volume_above_measured_percent": 5.8, "vCPU_hours": 0.18, "longest_run": "Our DFT code, revPBE single point (16 atoms, 36 k-points, spin-polarised): 22 s on 4 vCPUs (AMD EPYC)"}, {"method": "RPBE", "program": "our DFT code", "values": {"formation energy": -0.103}, "volume_above_measured_percent": 6.8, "vCPU_hours": 0.2, "longest_run": "Our DFT code, RPBE relaxation (16 atoms, 72 k-points, 7 steps): 26 s on 4 vCPUs (AMD EPYC)"}], "GGAs with dispersion forces": [{"method": "BEEF-vdW", "program": "VASP 6.6.1", "values": {"formation energy": -0.126}, "volume_above_measured_percent": 6.2}, {"method": "optB86b-vdW", "program": "VASP 6.6.1", "values": {"formation energy": -0.126}, "volume_above_measured_percent": 0.4}, {"method": "optB88-vdW", "program": "VASP 6.6.1", "values": {"formation energy": -0.145}, "volume_above_measured_percent": 2.9}, {"method": "PBE+D3", "program": "our DFT code", "values": {"formation energy": -0.098}, "volume_above_measured_percent": -1.8, "vCPU_hours": 0.15, "longest_run": "Our DFT code, PBE+D3 single point (16 atoms, 128 k-points): 18 s on 4 vCPUs (AMD EPYC)"}, {"method": "rev-vdW-DF2", "program": "VASP 6.6.1", "values": {"formation energy": -0.13}, "volume_above_measured_percent": 1.1}, {"method": "revPBE+D3", "program": "our DFT code", "values": {"formation energy": -0.073}, "volume_above_measured_percent": -4.0, "vCPU_hours": 0.13, "longest_run": "Our DFT code, revPBE+D3 relaxation (16 atoms, 72 k-points, 6 steps): 23 s on 4 vCPUs (AMD EPYC)"}, {"method": "rVV10", "program": "VASP 6.6.1", "values": {"formation energy": -0.119}, "volume_above_measured_percent": 5.9}, {"method": "vdW-DF-cx", "program": "VASP 6.6.1", "values": {"formation energy": -0.113}, "volume_above_measured_percent": -1.5}, {"method": "vdW-DF2", "program": "VASP 6.6.1", "values": {"formation energy": -0.162}, "volume_above_measured_percent": 21.1, "notes_on_the_results": {"notes": ["Its relaxed structure has space group Pa-3, to within 0.1 Å."]}}, {"method": "vdW-DF3-opt2", "program": "VASP 6.6.1", "values": {"formation energy": -0.128}, "volume_above_measured_percent": 0.7}], "meta-GGAs": [{"method": "LAK", "program": "VASP 6.6.1", "values": {"formation energy": -0.199}, "volume_above_measured_percent": 5.7}, {"method": "MS2", "program": "VASP 6.6.1", "values": {"formation energy": -0.112}, "volume_above_measured_percent": -3.2}, {"method": "OFR2", "program": "VASP 6.6.1", "notes": ["In our tests this functional took one or more elements, which it isn't run on, to energies that seem too low by over 0.1 eV per atom. A compound could do the same."], "values": {"formation energy": -0.169}, "volume_above_measured_percent": -2.5}, {"method": "revTPSS", "program": "VASP 6.6.1", "notes": ["In our tests this functional took one or more elements, which it isn't run on, to energies that seem too low by over 0.1 eV per atom. A compound could do the same."], "values": {"formation energy": -0.073}, "volume_above_measured_percent": -2.1}, {"method": "r²SCAN", "program": "our DFT code", "values": {"formation energy": -0.198, "cohesive energy": 2.37}, "volume_above_measured_percent": -0.3, "vCPU_hours": 0.24, "longest_run": "Our DFT code, r²SCAN single point (16 atoms, 128 k-points): 19 s on 4 vCPUs (AMD EPYC)", "notes_on_the_results": {"notes": ["Its formation energy is from hcp Zn (space group P6_3/mmc) and black As (space group Cmce, not its usual form)."]}}, {"method": "r²SCAN", "program": "VASP 6.6.1", "values": {"formation energy": -0.2, "cohesive energy": 2.36}, "volume_above_measured_percent": -0.3, "notes_on_the_results": {"notes": ["Its formation energy is from hcp Zn (space group P6_3/mmc) and black As (space group Cmce, not its usual form)."]}}, {"method": "r²SCAN", "program": "ABINIT 10.8.3", "values": {"formation energy": -0.198}, "volume_above_measured_percent": -0.4, "notes_on_the_results": {"notes": ["Its formation energy is from hcp Zn (space group P6_3/mmc) and black As (space group Cmce, not its usual form)."]}}, {"method": "r²SCAN+D3", "program": "our DFT code", "values": {"formation energy": -0.191}, "volume_above_measured_percent": -2.4, "vCPU_hours": 0.45, "longest_run": "Our DFT code, r²SCAN+D3 single point with band energies (16 atoms, 72 k-points, bands at 104 k-points): 38 s on 16 vCPUs (Intel Xeon)"}, {"method": "r²SCAN+D4", "program": "our DFT code", "values": {"formation energy": -0.2}, "volume_above_measured_percent": -1.7, "vCPU_hours": 0.24, "longest_run": "Our DFT code, r²SCAN+D4 single point (16 atoms, 36 k-points, spin-polarised): 14 s on 4 vCPUs (AMD EPYC)"}, {"method": "r²SCAN+rVV10", "program": "our DFT code", "values": {"formation energy": -0.192, "cohesive energy": 2.56}, "volume_above_measured_percent": -1.7, "vCPU_hours": 0.3, "H100_GPU_hours": 0.00083, "longest_run": "Our DFT code, r²SCAN+rVV10 single point (16 atoms, 128 k-points): 67 s on 4 vCPUs (AMD EPYC 7R43)"}, {"method": "r²SCAN-L", "program": "VASP 6.6.1", "notes": ["In our tests this functional took one or more elements, which it isn't run on, to energies that seem too low by over 0.1 eV per atom. A compound could do the same."], "values": {"formation energy": -0.173}, "volume_above_measured_percent": 0.4}, {"method": "SCAN", "program": "VASP 6.6.1", "values": {"formation energy": -0.152}, "volume_above_measured_percent": -1.6}], "hybrid functionals": [{"method": "B3LYP", "program": "our DFT code", "values": {"formation energy": -0.196}, "volume_above_measured_percent": 7.0, "vCPU_hours": 1.9, "longest_run": "Our DFT code, B3LYP relaxation (16 atoms, 36 k-points, 8 steps): 3.1 min on 16 vCPUs (AMD EPYC)"}, {"method": "HSE06", "program": "our DFT code", "values": {"formation energy": -0.207}, "volume_above_measured_percent": 1.0, "vCPU_hours": 0.91, "longest_run": "Our DFT code, HSE06 relaxation (16 atoms, 36 k-points, 5 steps): 87 s on 16 vCPUs (AMD EPYC)"}, {"method": "HSE06", "program": "VASP 6.6.1", "values": {"formation energy": -0.206}, "volume_above_measured_percent": 0.3}, {"method": "HSE06+D3", "program": "our DFT code", "values": {"formation energy": -0.185}, "volume_above_measured_percent": -4.2, "vCPU_hours": 1.6, "longest_run": "Our DFT code, HSE06+D3 relaxation (16 atoms, 36 k-points, 6 steps): 3.7 min on 16 vCPUs (Intel Xeon)"}, {"method": "HSEsol", "program": "our DFT code", "values": {"formation energy": -0.21}, "volume_above_measured_percent": -2.5, "vCPU_hours": 4.4, "longest_run": "Our DFT code, HSEsol relaxation (16 atoms, 36 k-points, 5 steps): 9.4 min on 16 vCPUs (Intel Xeon)"}, {"method": "PBE0", "program": "our DFT code", "values": {"formation energy": -0.212}, "volume_above_measured_percent": 0.7, "vCPU_hours": 1.5, "longest_run": "Our DFT code, PBE0 relaxation (16 atoms, 36 k-points, 5 steps): 2.0 min on 16 vCPUs (AMD EPYC)"}, {"method": "r²SCAN0", "program": "our DFT code", "values": {"formation energy": -0.26}, "volume_above_measured_percent": -0.8, "vCPU_hours": 1.3, "longest_run": "Our DFT code, r²SCAN0 relaxation (16 atoms, 36 k-points, 5 steps): 1.9 min on 16 vCPUs (Intel Xeon)"}, {"method": "r²SCANh", "program": "our DFT code", "values": {"formation energy": -0.222}, "volume_above_measured_percent": -0.6, "vCPU_hours": 0.95, "longest_run": "Our DFT code, r²SCANh single point with band energies (16 atoms, 54 k-points, bands at 7 k-points): 82 s on 16 vCPUs (AMD EPYC)"}]}}